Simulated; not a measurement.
{"formula": "C14H10Cl2N2O", "space_group": "P-1", "property": "effective masses", "method": {"name": "r²SCAN+rVV10 without spin–orbit coupling or phonons, as the bare bands' conductivity masses, averaged over each edge's carriers at 300 K", "program": "The DFT code and BoltzTraP2 26.3.1"}, "notes": ["A carrier's mass is the harmonic mean over directions.", "The distance to the next band is the least at one k-point, among the states within 0.1 eV of the edge.", "A density-of-states mass gives the effective density of states at 300 K, and can lie under the conductivity mass where a band isn't parabolic.", "Values are capped at 50 mₑ. A heavier mass is only rough, and the interpolation's noise can make it far too light.", "Coordinates of k are in the reciprocal axes of the conventional cell.", "The remaining notes are on the crystal's structure and ground state.", "In a crystal of molecules, the gap in r²SCAN+rVV10 was typically 35 to 45% narrower than by G₀W₀ in our tests."], "structure": {"cell": {"a": 7.68, "b": 9.11, "c": 9.741, "alpha": 102.77, "beta": 91.03, "gamma": 102.98}, "sites": [["C", "2i", 0.0162, 0.1739, 0.1881], ["C", "2i", 0.0146, 0.6819, 0.7506], ["C", "2i", 0.0571, 0.9543, 0.759], ["C", "2i", 0.1167, 0.6659, 0.6338], ["C", "2i", 0.1605, 0.9383, 0.6423], ["C", "2i", 0.1868, 0.7925, 0.5777], ["C", "2i", 0.3289, 0.3103, 0.9165], ["C", "2i", 0.3324, 0.1879, 0.6597], ["C", "2i", 0.3926, 0.3443, 0.0565], ["C", "2i", 0.3973, 0.2143, 0.8101], ["C", "2i", 0.4043, 0.3207, 0.5907], ["C", "2i", 0.4013, 0.8196, 0.0098], ["C", "2i", 0.4657, 0.8487, 0.1496], ["C", "2i", 0.4726, 0.7224, 0.9074], ["H", "2i", 0.0428, 0.4177, 0.2075], ["H", "2i", 0.03, 0.0659, 0.8045], ["H", "2i", 0.0987, 0.1607, 0.0991], ["H", "2i", 0.141, 0.5538, 0.5852], ["H", "2i", 0.2117, 0.2299, 0.4306], ["H", "2i", 0.2643, 0.7804, 0.4857], ["H", "2i", 0.2951, 0.8707, 0.9823], ["H", "2i", 0.3408, 0.4233, 0.1359], ["H", "2i", 0.3619, 0.405, 0.4194], ["H", "2i", 0.4215, 0.6969, 0.7983], ["O", "2i", 0.4624, 0.5781, 0.3524], ["N", "2i", 0.2318, 0.0649, 0.5843], ["N", "2i", 0.318, 0.3181, 0.4705], ["Cl", "2i", 0.1539, 0.3871, 0.8716], ["Cl", "2i", 0.3713, 0.9636, 0.2789]], "relaxed_in": "r²SCAN+rVV10", "starting_structure": "a measured one from the Crystallography Open Database"}, "values": {"electron_mass_mₑ": 9.0, "electron_masses_by_direction_mₑ": {"at 2° from [110]": 3.3, "at 2° from the normal to the ab plane": 37, "at 11° from [1−10]": "over 50"}, "electron_density_of_states_mass_mₑ": 11, "effective_density_of_conduction_states_at_300_K_per_cm3": 9.2e+20, "conduction_bottom_at": "zone-boundary point k = (0, 0.5, −0.5)", "distance_to_the_next_conduction_band_eV": 0.0, "hole_mass_mₑ": 11, "hole_masses_by_direction_mₑ": {"at 21° from [101]": 6.5, "at 21° from a": 11, "at 14° from the normal to the ac plane": 31}, "hole_density_of_states_mass_mₑ": 8.7, "effective_density_of_valence_states_at_300_K_per_cm3": 6.4e+20, "valence_top_at": "zone-boundary point k = (0.5, 0, 0)", "distance_to_the_next_valence_band_eV": 0.1}, "ground_state": {"method": "r²SCAN+rVV10", "program": "dft", "energy_above_hull_meV_per_atom": 317, "magnetic_order": "none"}, "notes_on_the_results": {"notes": ["The conduction band comes within 0.02 eV of its bottom at the zone-boundary point k = (0.5, 0, 0) too.", "Electrons, whose edge lies at the zone-boundary point k = (0, 0.5, −0.5): 3.32 mₑ at 2° from [110], 36.6 at 2° from the normal to the ab plane and 180 at 11° from [1−10], with a harmonic mean of 8.99. Their band comes within 0.02 eV of that edge at the zone-boundary point k = (0.5, 0, 0), where the gap counts as direct. Their density-of-states mass, with all bands and valleys, is 11.0 mₑ. At the edge's own wavevector, the next band lies 0.21 eV higher. Among the states within 0.1 eV of the edge, that vertical distance falls to zero.", "The remaining notes are on the crystal's structure and ground state.", "Its volume ends 6% smaller than in the measured structure from which it began. The calculation leaves out thermal and zero-point expansion."], "on_the_method": {"known_error": "We have no test on crystals of molecules or on bands as narrow as its electrons' and holes', whose masses depend strongly on the functional, and whose real carriers often hop as small polarons."}}, "run_times": {"this_property": ["r²SCAN+rVV10 single point with band energies, 6 runs (58 atoms, 18 k-points): from 5 s (bands at 2 k-points) to 1.8 min (bands at 320 k-points) on 16 vCPUs, summing to 3.5 min.", "BoltzTraP2, band interpolation and Boltzmann transport (58 atoms, 6 bands, 408 irreducible k-points): 6 s on 4 vCPUs (AMD EPYC).", "Together these used 56 vCPU-minutes."]}}